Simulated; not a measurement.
{"formula": "CuGaSeS", "space_group": "I2_12_12_1", "property": "large polarons", "method": {"name": "r²SCAN, by Fröhlich's model and Feynman's solution of it, from the band masses, the Born charges and the vibrations at Γ", "program": "dft", "known_error": "In our tests on six simple semiconductors and halides, the electrons' coupling lay within 20% of the value that follows from measurements in five (listed by Devreese, arXiv:cond-mat/0004497) and was half of it in CuCl (whose measured phonon we took from memory), and holes, edges of d or f bands and compounds of Pb, Bi or Po weren't tested."}, "notes": ["Spin–orbit coupling is left out. Where an edge is made of the levels of Se, other than s levels, it can change that carrier's mass severalfold, and the other values change with the mass.", "Masses are in electron masses, at the polar phonons' energy from each band edge, and α is the Fröhlich coupling. The model leaves out short-range forces, which can trap a carrier whatever its α.", "The remaining notes are on the crystal's structure and ground state.", "r²SCAN puts Cu's and Ag's filled d levels too high, so such a compound's gap is typically 0.6 to 1.1 eV too narrow, and can close."], "caution": "Some of these results are doubtful; see the notes after them.", "structure": {"cell": {"a": 5.437, "b": 5.477, "c": 10.821}, "sites": [["Cu", "4c", 0, 0.25, 0.1101], ["Ga", "4c", 0, 0.25, 0.6216], ["Se", "4a", 0.7593, 0, 0.25], ["S", "4b", 0.25, 0.9949, 0]], "relaxed_in": "r²SCAN", "starting_structure": "a calculated one from the Materials Project"}, "values": {"electron_frohlich_coupling": 0.192, "electron_polaron_binding_meV": 6.8, "electron_polaron_mass_m_e": 0.14, "hole_frohlich_coupling": 0.41, "hole_polaron_binding_meV": 15, "hole_polaron_mass_m_e": 0.69, "mean_longitudinal_polar_phonon_meV": 35}, "ground_state": {"method": "r²SCAN", "program": "dft", "energy_above_hull_meV_per_atom": 8, "magnetic_order": "none"}, "notes_on_the_results": {"notes": ["ε∞ is 8.35 and ε₀ is 10.8, and 1/ε∞ − 1/ε₀, as a mean over directions, is 0.0269. The longitudinal polar modes that screen most lie between 24 and 44 meV.", "Electrons, at Γ: the conductivity mass is 0.13, and α uses ⟨√m⟩² = 0.13. Summed over the polar modes, α is 0.19, and with a mean phonon of 35 meV the length √(ħ/2mω) is 29.0 Å. The polaron is bound by 6.8 meV, and its mass is 0.14.", "Holes, at Γ: the conductivity mass is 0.64, and α uses ⟨√m⟩² = 0.61. Summed over the polar modes, α is 0.41, and with a mean phonon of 35 meV the length √(ħ/2mω) is 13.3 Å. The polaron is bound by 14.5 meV, and its mass is 0.69. With the band's anisotropy, the coupling adds to the polaron's mass, to first order, as α = 0.48 would in a round band. By direction and band, the masses run from about 0.16 to 1.1 or more, so one mass stands for them only roughly.", "Each band within 0.12 eV of an edge is calculated out to 0.4 Å⁻¹ from it, and interpolated smoothly between the calculated directions. The conductivity mass is from the carriers' mean squared speed in those bands, by Boltzmann's weights. Their kT is set to two fifths of the phonons' energy, so that a parabolic band's current would be carried at that energy.", "For the coupling and the range of masses, a band is taken as a parabola in each direction, which understates α and the polaron's mass where it flattens further out. Where it doesn't reach the phonons' energy, the parabola is fitted where it comes nearest to that, and is rough. In the coupling, a split-off band counts by its Boltzmann factor at 300 K, or is left out if it's over 0.04 eV away and flat in some direction. A polaron's mass is the conductivity mass times the factor that Feynman's whole solution gives for the ellipsoid that best fits its band.", "With so narrow a calculated gap, ε∞ and a light band's mass can be far off, and the polarons' values with them."]}, "run_times": {"this_property": ["r²SCAN DFPT Γ-point phonons, permittivity and Born charges with their ground state (8 atoms, 128 k-points, 10×10×10 k-mesh for the density and further k-points of its own for the field's response): 81 s on 16 vCPUs (AMD EPYC).", "r²SCAN single point with band energies (8 atoms, 128 k-points, bands at 56 k-points): 12 s on 4 vCPUs (AMD EPYC).", "Together these used 22 vCPU-minutes."]}}